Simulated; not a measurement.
{"series": "the N vacancy + H₂ → 2 H on its cations, in a cell of charge +1, at the vacancy that N253 leaves in a stack of Si₃N₄ on the polar faces of Al₀.₂₅Ga₀.₇₅N, and in stacks of the same bonding, by the channel's share of Al", "what_changes": "the channel's share of Al", "about": "These values are gathered from the members' own records, and the series may have further members that aren't given here. A pair of members is compared in the methods that have both. The methods disagree on it if two put it in opposite orders, each by more than any stated margin, and it's otherwise too close to tell if one is within that margin. Signs are counted likewise. A percentage is null where the mean size is within the margin. Agreement between methods doesn't show that they're right.", "quantities": [{"quantity": "the barrier from the start, in eV", "methods_and_checks": ["Plane-wave PAW DFT, with waves that fade out about a cutoff of 510 eV and end at 561, the one k-point (¼, ¼, ¼) and 0.01 eV of Gaussian smearing. A learned potential proposed each route, and r²SCAN and HSE06 each relaxed its ends and its elastic band, unless a member's note says otherwise. The other hybrids are single points on HSE06's path, and the other functionals on r²SCAN's. Each member has its own lowest route, so the partner atoms can differ, as well as what the series changes. A route has a start and an end. Each is this route's own local minimum, with the reactants or the products side by side, and their lowest form can lie well under it. Against 10 measured activation energies of H₂'s reaction with dangling bonds and of the H's loss, with zero-point terms, HSE06 was 0.35 eV off on average (16% of their size). That missed our marks, but beat predicting no change between like cases. The others' mean misses were: HISS 0.36 eV (17%), r²SCAN 0.39 eV (18%). At the Si and Ge of a channel, its barriers counted from H₂ in the gas were on average 0.33 eV too low (21%), and its energies to free an H atom 0.48 eV too high (18%). Some of the measured barriers count from H₂ dissolved in the oxide, which could move that first error by 0.1 eV (6%) either way. Those are all in Si, SiGe, SiC or SiO₂, and no other material's, passivant's or step's energy was checked."], "members": [{"member": "0%: a vacancy of N, with GaN", "HSE06": 0.5, "HISS": 0.49, "r²SCAN": 0.54}, {"member": "25%: a vacancy of N, with Al₀.₂₅Ga₀.₇₅N", "HSE06": 0.5, "HISS": 0.49, "r²SCAN": 0.53}], "agreement": {"margin": 0.05, "all methods": {"on_each_member's_sign": {"agree": 2, "disagree": 0}, "on_each_pair's_order": {"agree": 0, "disagree": 0, "too_close_to_tell": 1}}, "HISS against HSE06": {"on_each_member's_sign": {"agree": 2, "disagree": 0}, "on_each_pair's_order": {"agree": 0, "disagree": 0, "too_close_to_tell": 1}, "mean_difference": -0.01, "mean_absolute_difference_as_percent_of_the_mean_size": 2.0, "mean_absolute_difference_in_changes_between_members_as_percent_of_their_mean_size": null}, "r²SCAN against HSE06": {"on_each_member's_sign": {"agree": 2, "disagree": 0}, "on_each_pair's_order": {"agree": 0, "disagree": 0, "too_close_to_tell": 1}, "mean_difference": 0.035, "mean_absolute_difference_as_percent_of_the_mean_size": 7.0, "mean_absolute_difference_in_changes_between_members_as_percent_of_their_mean_size": null}}}, {"quantity": "the reverse barrier, in eV", "methods_and_checks": ["Plane-wave PAW DFT, with waves that fade out about a cutoff of 510 eV and end at 561, the one k-point (¼, ¼, ¼) and 0.01 eV of Gaussian smearing. A learned potential proposed each route, and r²SCAN and HSE06 each relaxed its ends and its elastic band, unless a member's note says otherwise. The other hybrids are single points on HSE06's path, and the other functionals on r²SCAN's. Each member has its own lowest route, so the partner atoms can differ, as well as what the series changes. A route has a start and an end. Each is this route's own local minimum, with the reactants or the products side by side, and their lowest form can lie well under it. Against 10 measured activation energies of H₂'s reaction with dangling bonds and of the H's loss, with zero-point terms, HSE06 was 0.35 eV off on average (16% of their size). That missed our marks, but beat predicting no change between like cases. The others' mean misses were: HISS 0.36 eV (17%), r²SCAN 0.39 eV (18%). At the Si and Ge of a channel, its barriers counted from H₂ in the gas were on average 0.33 eV too low (21%), and its energies to free an H atom 0.48 eV too high (18%). Some of the measured barriers count from H₂ dissolved in the oxide, which could move that first error by 0.1 eV (6%) either way. Those are all in Si, SiGe, SiC or SiO₂, and no other material's, passivant's or step's energy was checked."], "members": [{"member": "0%: a vacancy of N, with GaN", "HSE06": 2.36, "HISS": 2.61, "r²SCAN": 2.34}, {"member": "25%: a vacancy of N, with Al₀.₂₅Ga₀.₇₅N", "HSE06": 2.31, "HISS": 2.55, "r²SCAN": 2.28}], "agreement": {"margin": 0.05, "all methods": {"on_each_member's_sign": {"agree": 2, "disagree": 0}, "on_each_pair's_order": {"agree": 0, "disagree": 0, "too_close_to_tell": 1}}, "HISS against HSE06": {"on_each_member's_sign": {"agree": 2, "disagree": 0}, "on_each_pair's_order": {"agree": 0, "disagree": 0, "too_close_to_tell": 1}, "mean_difference": 0.245, "mean_absolute_difference_as_percent_of_the_mean_size": 10.5, "mean_absolute_difference_in_changes_between_members_as_percent_of_their_mean_size": null}, "r²SCAN against HSE06": {"on_each_member's_sign": {"agree": 2, "disagree": 0}, "on_each_pair's_order": {"agree": 0, "disagree": 0, "too_close_to_tell": 1}, "mean_difference": -0.025, "mean_absolute_difference_as_percent_of_the_mean_size": 1.1, "mean_absolute_difference_in_changes_between_members_as_percent_of_their_mean_size": null}}}, {"quantity": "the reaction energy, in eV", "methods_and_checks": ["Plane-wave PAW DFT, with waves that fade out about a cutoff of 510 eV and end at 561, the one k-point (¼, ¼, ¼) and 0.01 eV of Gaussian smearing. A learned potential proposed each route, and r²SCAN and HSE06 each relaxed its ends and its elastic band, unless a member's note says otherwise. The other hybrids are single points on HSE06's path, and the other functionals on r²SCAN's. Each member has its own lowest route, so the partner atoms can differ, as well as what the series changes. A route has a start and an end. Each is this route's own local minimum, with the reactants or the products side by side, and their lowest form can lie well under it. Against 10 measured activation energies of H₂'s reaction with dangling bonds and of the H's loss, with zero-point terms, HSE06 was 0.35 eV off on average (16% of their size). That missed our marks, but beat predicting no change between like cases. The others' mean misses were: HISS 0.36 eV (17%), r²SCAN 0.39 eV (18%). At the Si and Ge of a channel, its barriers counted from H₂ in the gas were on average 0.33 eV too low (21%), and its energies to free an H atom 0.48 eV too high (18%). Some of the measured barriers count from H₂ dissolved in the oxide, which could move that first error by 0.1 eV (6%) either way. Those are all in Si, SiGe, SiC or SiO₂, and no other material's, passivant's or step's energy was checked."], "members": [{"member": "0%: a vacancy of N, with GaN", "HSE06": -1.86, "HISS": -2.12, "r²SCAN": -1.8}, {"member": "25%: a vacancy of N, with Al₀.₂₅Ga₀.₇₅N", "HSE06": -1.81, "HISS": -2.07, "r²SCAN": -1.75}], "agreement": {"margin": 0.05, "all methods": {"on_each_member's_sign": {"agree": 2, "disagree": 0}, "on_each_pair's_order": {"agree": 0, "disagree": 0, "too_close_to_tell": 1}}, "HISS against HSE06": {"on_each_member's_sign": {"agree": 2, "disagree": 0}, "on_each_pair's_order": {"agree": 0, "disagree": 0, "too_close_to_tell": 1}, "mean_difference": -0.26, "mean_absolute_difference_as_percent_of_the_mean_size": 14.2, "mean_absolute_difference_in_changes_between_members_as_percent_of_their_mean_size": 0.0}, "r²SCAN against HSE06": {"on_each_member's_sign": {"agree": 2, "disagree": 0}, "on_each_pair's_order": {"agree": 0, "disagree": 0, "too_close_to_tell": 1}, "mean_difference": 0.06, "mean_absolute_difference_as_percent_of_the_mean_size": 3.3, "mean_absolute_difference_in_changes_between_members_as_percent_of_their_mean_size": 0.0}}}]}